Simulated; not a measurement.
{"subject": "A step of wet etching: the Si–O bond of Si(CH₃)(OH)₂–OSiH₃, attacked in water by H₃O⁺ (hydrolysis), with 4 further water molecules", "context": "The cluster is a free molecule that stands for one site of a low-k organosilicate, with no lattice to hold it. The etchant is met in acid baths. Clusters and etchants are crossed systematically, so this needn't be a workable etch, and one step's rate isn't a film's etch rate.", "cluster_smiles": "C[Si:1](O)(O)[O:2][SiH3]", "etchant_smiles": "[OH3+:3]", "numbered_atoms": "1 is the centre, 2 leaves it, and 3 or an atom like it attacks. Protons on N, O, S and halogens are free to move, so the names are of the starting forms.", "total_charge": 1, "method": {"search": "A learned potential (OrbMol-v2), with a correction for the solvent that we fitted to DFT, searched at random for the complexes, intermediates and saddles, with protons passing directly or by way of the other molecules. It kept only paths on which the named etchant breaks the named bond, though a water may bind the centre too, and which leave the cluster's other bonds whole. So an attack by another of the molecules, on another bond or on a capping group may be faster. Most of that search ran on a quicker network that we taught to copy the potential, which then refined the lowest. All structures are closed shells, so no path by way of radicals, or of the solid's own electrons and holes, was searched.", "structures_and_vibrations": "B3LYP-D4 in PySCF, in a C-PCM continuum of water with SMD's radii (but at least 2 Å for metals), then converged the lowest candidates, followed each saddle downhill to both its ends by relaxations in short steps, and gave the vibrations, by differences of its forces. Its basis is def2-SVP on H to F, and def2-TZVP on heavier atoms without the main groups' f functions, with diffuse functions on N, chalcogens and halogens. Every structure, vibration and energy here is from DFT or beyond. ", "energies": "Final energies are single points by PySCF, in the def2-TZVPD basis with density fitting, in SMD's continuum of water at 25 °C, with SMD18's radii for Br and I and at least 2 Å for each metal. Elements past Kr have def2's scalar-relativistic core potentials, and there is no other relativity, no spin–orbit coupling and no counterpoise correction. The second continuum is C-PCM, with 1.2 times the van der Waals radii (1.32 Å for H, and at least 2.4 Å for metals) and no surface tensions. The values in a vacuum are on the same structures. There most ions with two or more negative charges don't bind their last electrons, which only the basis holds in. CCSD(T) is a composite estimate of its basis limit in a vacuum, with ωB97M-V's solvation energy added: Hartree–Fock in quadruple zeta, MP2's correlation extrapolated from triple and quadruple zeta (both by PySCF), and Psi4's DLPNO-CCSD(T) less its local MP2 in triple zeta, with its normal cut-offs, but for a tight one on pairs and looser ones on triples. The bases are jun-cc-pV(n+d)Z for H, B to F and Al to Cl, cc-pwCVnZ for the d block, and aug-cc-pwCVnZ less its highest diffuse shell for the heavier p block, with core potentials from Cu on. The d block's outer cores and the heavier p block's d shells are correlated, and other cores are frozen. On 14 small reactions of ours, the local approximation was 0.014 eV (0.6% of their mean size) from canonical CCSD(T) on average, and at most 0.04 eV (3%), and bound every complex a little too weakly.", "charges_and_bond_orders": "Charges, Wiberg's bond orders (both in intrinsic atomic orbitals) and frontier levels are ωB97M-V's in SMD. Atoms are numbered by their lines in that point's own structure, and angles are in degrees.", "free_energies": "A free energy adds to each method's energy the zero-point and thermal terms of a rigid rotor and harmonic oscillator, with Grimme's free-rotor entropy for soft modes, at 1 mol/L. Each state is the lowest arrangement that was found for it, with no symmetry number or entropy of conformers, so values are for one bond. Changes of conformer and of hydrogen bonds, the moves of protons away from an intermediate's centre or within the reactants' and products' complexes, and a metal's uptake of water are all taken to be fast.", "barriers_and_rates": "The barrier is the largest rise in free energy along the path, from the separate reactants, their complex, or any intermediate that is reached before that rise's top. B3LYP-D4, with estimated thermal terms, judges which minima off the path are so reached. But where such a minimum seemed deep enough to raise the barrier, and its way in lay within about 30 kJ/mol of that top, ωB97M-V at 25 °C settles it for all methods. Every method's barrier is along the path that is lowest by ωB97M-V, which needn't be its own lowest. Rates are Eyring's, with no tunnelling or recrossing. The continuum is that of pure water at 25 °C at every temperature, which is a rough stand-in for a hot or concentrated bath, and its own entropy is counted in the energy. Bringing molecules together costs a gas's entropy here, so a barrier from the separate reactants probably grows too fast with temperature, by roughly 15 kJ/mol in 100 K, and these rates give no reliable activation energy."}, "known_errors": "These calculations missed their check against measurements, in every method. On 31 measured rates of molecules in water, ωB97M-V's barriers are 13 kJ/mol (17%) off on average, which is over a hundredfold in rate. It orders 49 of 53 clearly different pairs of molecules' rates rightly, but its differences are about as far off as the measured ones are large. Against 19 etch rates of Si, Ge and their compounds, each taken as one site's barrier, it's 27 kJ/mol (30%) off, and orders only 16 of 21 clear pairs rightly, so it doesn't predict selectivities. Its 22 activation energies are 30 kJ/mol (51%) too low on average. No molecule tested an oxidation, fluoride's attack on Si, or any bond of Si or Ge but Si–O, and nothing tested HfO₂, ZrO₂, a low-k film or any III–V compound but AlN. For Si–O bonds, ωB97M-V's barriers are 13 kJ/mol (19%) too high on average for four methylsiloxanes with H₃O⁺ and OH⁻, but 30 (30%) too low against six etch rates of silica. H₃O⁺ has to stay beside the bond, and one of its own few waters attacks, so its barrier is probably higher than in a bath. Water's own path also runs in such a bath, so a barrier above water's doesn't mean that this etchant slows the step. In our own tests, three new searches in place of the one, with an earlier and less thorough way of following them up, moved 102 barriers by 4 kJ/mol (6%) on average, 13 of them by over 10, and by at most 26. Converging and vibrating the structures again in a triple-zeta basis on every atom moved 21 smaller cases' barriers by 1.2 kJ/mol (1.4%) on average, and by at most 4. The forces leave out the grid's response. Adding it, on a finer grid, moved 34 structures' free energies by 0.3 kJ/mol on average (0.4% of a typical barrier), and by at most 3.", "separate_reactants": {"about": "The zero of every level is the cluster alone at 1 mol/L, and the etchant together with its waters at 1 mol/L, each in the continuum.", "cluster": {"centre": "Si2", "centre's_charge": 1.86, "centre's_neighbours": [{"atoms": "Si2–O5", "group": "O(Si), which leaves", "length_ang": 1.635, "bond_order": 0.72, "charge": -1.02, "hydrogen_bonds_accepted": 0}, {"atoms": "Si2–C1", "group": "CH₃", "length_ang": 1.839, "bond_order": 0.8, "charge": -0.94, "angle_from_the_leaving_atom": 112}, {"atoms": "Si2–O3", "group": "OH", "length_ang": 1.648, "bond_order": 0.75, "charge": -0.91, "hydrogen_bonds_accepted": 0, "angle_from_the_leaving_atom": 110}, {"atoms": "Si2–O4", "group": "OH", "length_ang": 1.653, "bond_order": 0.74, "charge": -0.92, "hydrogen_bonds_accepted": 0, "angle_from_the_leaving_atom": 104}], "highest_filled_eV": -10.98, "lowest_empty_eV": 0.73}, "etchant_with_its_waters": {"molecules": "H₃O⁺ + 4 H₂O", "highest_filled_eV": -11.973}}, "mechanism": "associative: the centre takes a new group, and the bond breaks afterwards", "lowest_path_found": [{"point": "the reactants' complex", "molecules": "Si₂CH₈O₃ + H₃O⁺ + 4 H₂O", "free_energy_at_25_C_kJ_per_mol": {"ωB97M-V": 22.6, "PBE0-D3(BJ)": 15.7, "r²SCAN-D4": 15.8, "LC-ωPBE-D3(BJ)": 23.6, "ωB97M-V in C-PCM": 22.6}, "energy_without_thermal_terms_by_ωB97M-V_kJ_per_mol": -42.0, "centre": "Si2", "centre's_charge": 1.84, "centre's_neighbours": [{"atoms": "Si2–O5", "group": "O(Si), which leaves", "length_ang": 1.634, "bond_order": 0.73, "charge": -1.01, "hydrogen_bonds_accepted": 0}, {"atoms": "Si2–C1", "group": "CH₃", "length_ang": 1.836, "bond_order": 0.82, "charge": -0.94, "angle_from_the_leaving_atom": 111}, {"atoms": "Si2–O3", "group": "OH", "length_ang": 1.644, "bond_order": 0.75, "charge": -0.9, "hydrogen_bonds_accepted": 1, "angle_from_the_leaving_atom": 110}, {"atoms": "Si2–O4", "group": "OH", "length_ang": 1.665, "bond_order": 0.7, "charge": -0.88, "hydrogen_bonds_accepted": 1, "angle_from_the_leaving_atom": 108}]}, {"point": "saddle 1", "what": "Between the two ends of its descents, Si2–O9 forms, H20 moves from O8 to O10 and H28 moves from O10 to O5.", "unstable_mode_per_cm": "364i", "that_mode_mostly_changes": ["O10–H28", "O5–H28"], "free_energy_at_25_C_kJ_per_mol": {"ωB97M-V": 78.8, "PBE0-D3(BJ)": 77.2, "r²SCAN-D4": 73.6, "LC-ωPBE-D3(BJ)": 78.2, "ωB97M-V in C-PCM": 77.6}, "energy_without_thermal_terms_by_ωB97M-V_kJ_per_mol": 14.6, "note": "By ωB97M-V, with the thermal terms, it lies under a neighbouring minimum, and so is no barrier from that side.", "centre": "Si2", "centre's_charge": 1.79, "centre's_neighbours": [{"atoms": "Si2–O5", "group": "OH(Si), which leaves", "length_ang": 1.845, "bond_order": 0.45, "charge": -0.89, "hydrogen_bonds_accepted": 0}, {"atoms": "Si2–C1", "group": "CH₃", "length_ang": 1.855, "bond_order": 0.8, "charge": -0.92, "angle_from_the_leaving_atom": 94}, {"atoms": "Si2–O3", "group": "OH", "length_ang": 1.675, "bond_order": 0.71, "charge": -0.87, "hydrogen_bonds_accepted": 1, "angle_from_the_leaving_atom": 92}, {"atoms": "Si2–O4", "group": "OH", "length_ang": 1.657, "bond_order": 0.74, "charge": -0.89, "hydrogen_bonds_accepted": 0, "angle_from_the_leaving_atom": 88}, {"atoms": "Si2–O9", "group": "OH₂", "length_ang": 1.964, "bond_order": 0.37, "charge": -0.7, "hydrogen_bonds_accepted": 0, "angle_from_the_leaving_atom": 175}], "other_changing_bonds": [{"atoms": "O5–H28", "length_ang": 1.152, "bond_order": 0.47}, {"atoms": "O8–H20", "length_ang": 1.61, "bond_order": 0.15}, {"atoms": "O10–H28", "length_ang": 1.273, "bond_order": 0.36}]}, {"point": "intermediate 1", "what": "an adduct", "molecules": "Si₂CH₁₁O₄⁺ + 4 H₂O", "free_energy_at_25_C_kJ_per_mol": {"ωB97M-V": 81.2, "PBE0-D3(BJ)": 81.4, "r²SCAN-D4": 79.0, "LC-ωPBE-D3(BJ)": 81.6, "ωB97M-V in C-PCM": 78.9}, "energy_without_thermal_terms_by_ωB97M-V_kJ_per_mol": 12.9, "centre": "Si2", "centre's_charge": 1.79, "centre's_neighbours": [{"atoms": "Si2–O5", "group": "OH(Si), which leaves", "length_ang": 1.884, "bond_order": 0.41, "charge": -0.85, "hydrogen_bonds_accepted": 0}, {"atoms": "Si2–C1", "group": "CH₃", "length_ang": 1.854, "bond_order": 0.8, "charge": -0.92, "angle_from_the_leaving_atom": 93}, {"atoms": "Si2–O3", "group": "OH", "length_ang": 1.672, "bond_order": 0.71, "charge": -0.87, "hydrogen_bonds_accepted": 1, "angle_from_the_leaving_atom": 91}, {"atoms": "Si2–O4", "group": "OH", "length_ang": 1.655, "bond_order": 0.74, "charge": -0.89, "hydrogen_bonds_accepted": 0, "angle_from_the_leaving_atom": 86}, {"atoms": "Si2–O9", "group": "OH₂", "length_ang": 1.925, "bond_order": 0.4, "charge": -0.7, "hydrogen_bonds_accepted": 0, "angle_from_the_leaving_atom": 175}]}, {"point": "saddle 2", "what": "Between the two ends of its descents, Si2–O5 breaks and H26 moves from O9 to O11.", "unstable_mode_per_cm": "524i", "that_mode_mostly_changes": ["O9–H26", "O11–H26"], "free_energy_at_25_C_kJ_per_mol": {"ωB97M-V": 83.1, "PBE0-D3(BJ)": 82.1, "r²SCAN-D4": 78.0, "LC-ωPBE-D3(BJ)": 83.3, "ωB97M-V in C-PCM": 83.1}, "energy_without_thermal_terms_by_ωB97M-V_kJ_per_mol": 21.1, "centre": "Si2", "centre's_charge": 1.79, "centre's_neighbours": [{"atoms": "Si2–O5", "group": "OH(Si), which leaves", "length_ang": 2.079, "bond_order": 0.28, "charge": -0.85, "hydrogen_bonds_accepted": 0}, {"atoms": "Si2–C1", "group": "CH₃", "length_ang": 1.855, "bond_order": 0.81, "charge": -0.92, "angle_from_the_leaving_atom": 87}, {"atoms": "Si2–O3", "group": "OH", "length_ang": 1.673, "bond_order": 0.71, "charge": -0.88, "hydrogen_bonds_accepted": 1, "angle_from_the_leaving_atom": 85}, {"atoms": "Si2–O4", "group": "OH", "length_ang": 1.656, "bond_order": 0.74, "charge": -0.89, "hydrogen_bonds_accepted": 0, "angle_from_the_leaving_atom": 82}, {"atoms": "Si2–O9", "group": "OH", "length_ang": 1.786, "bond_order": 0.52, "charge": -0.77, "hydrogen_bonds_accepted": 1, "angle_from_the_leaving_atom": 177}], "other_changing_bonds": [{"atoms": "O9–H26", "length_ang": 1.209, "bond_order": 0.41}, {"atoms": "O11–H26", "length_ang": 1.205, "bond_order": 0.42}]}, {"point": "the products' complex", "molecules": "SiCH₆O₃ + SiH₄O + H₃O⁺ + 3 H₂O", "energy_without_thermal_terms_by_ωB97M-V_kJ_per_mol": -21.5, "centre": "Si2", "centre's_charge": 1.85, "centre's_neighbours": [{"atoms": "Si2–O5", "group": "OH(Si), which leaves", "length_ang": 3.675, "bond_order": 0, "charge": -0.87, "hydrogen_bonds_accepted": 2}, {"atoms": "Si2–C1", "group": "CH₃", "length_ang": 1.839, "bond_order": 0.81, "charge": -0.94}, {"atoms": "Si2–O3", "group": "OH", "length_ang": 1.647, "bond_order": 0.74, "charge": -0.89, "hydrogen_bonds_accepted": 1}, {"atoms": "Si2–O4", "group": "OH", "length_ang": 1.648, "bond_order": 0.75, "charge": -0.91, "hydrogen_bonds_accepted": 0}, {"atoms": "Si2–O11", "group": "OH", "length_ang": 1.659, "bond_order": 0.71, "charge": -0.88, "hydrogen_bonds_accepted": 1}]}], "barrier": {"range_over_the_methods_kJ_per_mol": 4.3, "that_range_as_percent_of_ωB97M-V's_barrier": 5, "by_ωB97M-V_it_runs": "from the separate reactants to saddle 2", "its_parts_by_ωB97M-V_kJ_per_mol": {"energy_in_a_vacuum": -17.7, "the_continuum": 38.8, "zero_point_energy": 4.5, "thermal_enthalpy": -4.1, "minus_T_times_entropy": 61.7}, "the_same_rise_by_the_structures'_B3LYP-D4_kJ_per_mol": 93.5}, "rates": [{"celsius": 25, "barrier_by_ωB97M-V_kJ_per_mol": 83.1, "log10_of_the_rate_per_second_with_1_mol_per_L_of_etchant": {"ωB97M-V": -1.8, "PBE0-D3(BJ)": -1.6, "r²SCAN-D4": -1.0, "LC-ωPBE-D3(BJ)": -1.8, "ωB97M-V in C-PCM": -1.8}, "log10_of_the_dilute_rate_constant_from_the_separate_reactants_by_ωB97M-V_L_per_mol_s": -1.8}, {"celsius": 80, "barrier_by_ωB97M-V_kJ_per_mol": 94.4, "log10_of_the_rate_per_second_with_1_mol_per_L_of_etchant": {"ωB97M-V": -1.1, "PBE0-D3(BJ)": -1.0, "r²SCAN-D4": -0.4, "LC-ωPBE-D3(BJ)": -1.1, "ωB97M-V in C-PCM": -1.1}}, {"celsius": 160, "barrier_by_ωB97M-V_kJ_per_mol": 110.8, "log10_of_the_rate_per_second_with_1_mol_per_L_of_etchant": {"ωB97M-V": -0.4, "PBE0-D3(BJ)": -0.3, "r²SCAN-D4": 0.2, "LC-ωPBE-D3(BJ)": -0.4, "ωB97M-V in C-PCM": -0.4}}], "net_reaction": {"about": "That bond's reaction with the neutral reagent, between separate molecules in the continuum with no explicit water, each at 1 mol/L but for water, which is pure. Against eight measured equilibria, ωB97M-V's net reactions are 28 kJ/mol (109%) too favourable for the four in which HF replaces a borate's OH, and 6 (47%) off on average for the rest.", "smiles": "C[Si](O)(O)O[SiH3] + O >> C[Si](O)(O)O + O[SiH3]", "free_energy_at_25_C_kJ_per_mol": {"ωB97M-V": 4.8, "PBE0-D3(BJ)": 5.0, "r²SCAN-D4": 4.0, "LC-ωPBE-D3(BJ)": 6.6, "CCSD(T)": 6.9, "ωB97M-V in C-PCM": 5.6}, "energy_without_thermal_terms_by_ωB97M-V_kJ_per_mol": 19.6}, "other_saddles_or_held_points": {"about": "These are the structures' own B3LYP-D4 energies, with no thermal terms, above the reactants' complex. None is on the paths above.", "list": [{"between": ["the products' complex", "an adduct"], "is_a_saddle": true, "energy_kJ_per_mol": 85.6, "changing_bonds_ang": ["Si–O 2.17"]}, {"between": ["intermediate 1", "an adduct"], "is_a_saddle": true, "energy_kJ_per_mol": 88.0, "changing_bonds_ang": ["Si–O 1.89", "O–H 1.19", "O–H 1.23"]}, {"between": ["the reactants' complex", "an adduct"], "is_a_saddle": true, "energy_kJ_per_mol": 88.2, "changing_bonds_ang": ["Si–O 2.30"]}, {"between": ["the reactants' complex", "the products' complex"], "is_a_saddle": true, "energy_kJ_per_mol": 89.9, "changing_bonds_ang": ["Si–O 2.20", "O–H 1.02", "O–H 1.19", "O–H 1.56", "O–H 1.23"]}]}, "starts_in_the_search": 8958, "series": ["Si–OSiH₃, with OH or CH₃ on the centre, in which what changes is the number of CH₃ groups on the centre", "Si(OH)₂R–OSiH₃, in which what changes is the group R on the centre", "Si(CH₃)(OH)₂–OSiH₃ with each etchant"], "structures_ang": {"the separate cluster": ["C -0.397 -0.706 -1.971", "Si 0.187 -0.639 -0.228", "O 1.637 -1.423 -0.179", "O -0.876 -1.294 0.856", "O 0.368 0.902 0.288", "Si 0.000 2.008 1.450", "H -0.552 -1.749 -2.290", "H -1.351 -0.166 -2.078", "H 0.341 -0.245 -2.646", "H 2.095 -1.509 0.671", "H -1.137 -2.221 0.750", "H 0.542 1.575 2.761", "H 0.614 3.298 1.059", "H -1.471 2.168 1.558"], "the reactants' complex": ["C 1.057 -3.287 -0.859", "Si 1.094 -1.493 -0.470", "O -0.267 -0.769 -1.040", "O 1.074 -1.193 1.168", "O 2.422 -0.786 -1.108", "Si 3.429 0.516 -1.168", "O -2.594 0.800 1.608", "O -0.293 1.919 -0.710", "O -2.938 2.490 -0.293", "O -0.047 1.166 1.947", "O -2.574 -1.394 0.306", "H 1.090 -3.450 -1.948", "H 1.922 -3.798 -0.407", "H 0.138 -3.748 -0.465", "H -0.299 0.225 -1.013", "H 1.788 -1.545 1.721", "H 4.627 0.132 -1.948", "H 2.744 1.653 -1.830", "H 3.826 0.913 0.204", "H -2.643 -0.105 1.109", "H -2.812 1.515 0.901", "H 0.424 0.309 1.795", "H -0.040 1.892 0.241", "H 0.401 2.424 -1.161", "H -1.997 2.463 -0.594", "H -3.102 3.407 -0.023", "H 0.307 1.542 2.767", "H -1.611 0.940 1.836", "H -1.791 -1.242 -0.279", "H -3.333 -1.496 -0.289"], "saddle 1": ["C -1.456 0.077 0.801", "Si -0.372 -1.096 -0.141", "O 0.760 -0.474 -1.207", "O -0.553 -2.740 -0.047", "O 0.877 -1.226 1.210", "Si 1.250 -2.584 2.140", "O 0.230 2.136 -1.886", "O 1.036 2.951 0.618", "O -1.628 -1.100 -1.650", "O 2.023 0.828 1.799", "O -2.281 1.246 -2.535", "H -2.317 0.451 0.231", "H -0.859 0.938 1.140", "H -1.831 -0.433 1.703", "H 1.675 -0.475 -0.888", "H -1.261 -3.159 -0.557", "H 1.878 -3.630 1.308", "H 0.039 -3.090 2.817", "H 2.221 -2.087 3.142", "H 1.631 1.637 1.333", "H 0.766 2.486 -2.614", "H 0.514 1.197 -1.766", "H 0.713 2.731 -0.290", "H 0.258 3.281 1.094", "H -1.347 -1.609 -2.430", "H -1.929 -0.188 -1.998", "H 2.953 0.775 1.524", "H 1.420 -0.248 1.481", "H -1.445 1.733 -2.335", "H -2.966 1.671 -1.996"], "intermediate 1": ["C -1.448 0.082 0.812", "Si -0.393 -1.091 -0.161", "O 0.764 -0.471 -1.196", "O -0.551 -2.734 -0.046", "O 0.875 -1.244 1.224", "Si 1.256 -2.623 2.132", "O 0.231 2.130 -1.926", "O 1.029 2.996 0.577", "O -1.625 -1.086 -1.641", "O 2.019 0.867 1.848", "O -2.285 1.235 -2.524", "H -2.301 0.482 0.248", "H -0.835 0.925 1.166", "H -1.832 -0.438 1.704", "H 1.673 -0.465 -0.861", "H -1.250 -3.173 -0.552", "H 1.880 -3.645 1.271", "H 0.044 -3.134 2.800", "H 2.230 -2.135 3.134", "H 1.646 1.658 1.359", "H 0.763 2.470 -2.663", "H 0.520 1.196 -1.791", "H 0.713 2.755 -0.327", "H 0.244 3.326 1.040", "H -1.361 -1.605 -2.421", "H -1.933 -0.170 -1.991", "H 2.960 0.830 1.617", "H 1.371 -0.332 1.492", "H -1.445 1.728 -2.346", "H -2.961 1.664 -1.976"], "saddle 2": ["C -0.949 0.929 0.635", "Si -0.642 -0.891 0.453", "O 0.537 -1.459 -0.589", "O -1.178 -1.956 1.604", "O 0.918 -0.657 1.807", "Si 0.995 -1.215 3.389", "O -0.473 2.007 -2.786", "O 1.758 0.743 -1.786", "O -1.949 -1.186 -0.729", "O 2.686 0.962 0.835", "O -2.476 0.381 -2.488", "H -1.826 1.265 0.065", "H -0.073 1.502 0.295", "H -1.108 1.171 1.697", "H 1.357 -1.747 -0.161", "H -2.050 -2.353 1.464", "H 1.083 -2.689 3.403", "H -0.182 -0.749 4.151", "H 2.231 -0.630 3.962", "H 2.444 1.003 -0.121", "H -0.314 2.221 -3.718", "H 0.364 1.586 -2.466", "H 2.427 0.544 -2.460", "H 1.354 -0.123 -1.548", "H -1.990 -2.077 -1.115", "H -2.214 -0.392 -1.601", "H 2.583 1.868 1.166", "H 1.628 -0.001 1.480", "H -1.698 1.028 -2.614", "H -3.245 0.914 -2.226"], "the products' complex": ["C 0.203 0.873 -3.541", "Si -0.409 -0.059 -2.078", "O 0.801 -0.116 -0.961", "O -0.972 -1.564 -2.442", "O -0.053 -1.439 1.309", "Si -0.534 -3.037 1.252", "O 1.682 -0.167 3.064", "O -1.627 0.734 1.415", "O 1.799 2.257 -0.008", "O 0.545 1.957 2.185", "O -1.675 0.684 -1.305", "H 1.012 0.320 -4.045", "H 0.594 1.857 -3.237", "H -0.610 1.032 -4.267", "H 0.622 -0.621 -0.131", "H -0.421 -2.151 -2.982", "H 0.543 -3.764 0.546", "H -0.697 -3.576 2.624", "H -1.816 -3.154 0.518", "H 1.053 1.161 2.597", "H 1.207 -0.785 2.462", "H 2.618 -0.230 2.815", "H -2.489 0.848 1.845", "H -1.775 0.799 0.438", "H 1.488 2.982 -0.574", "H 1.505 1.425 -0.455", "H 1.041 2.166 1.301", "H -0.356 1.577 1.916", "H -0.738 -0.738 1.480", "H -2.540 0.728 -1.741"]}, "run_times": ["search by a learned potential (OrbMol-v2) plus a model of solvation (30 atoms): 985 s on 32 vCPUs (AMD EPYC).", "convergence of saddles, with the descents to their ends, by B3LYP-D4 in C-PCM water, in PySCF, 7 runs (30 atoms): 469 to 1,343 s each on 8 vCPUs (AMD EPYC).", "relaxation of the lowest candidates by B3LYP-D4 in C-PCM water, in PySCF, 3 runs (30 atoms): 320 to 595 s each on 8 vCPUs (AMD EPYC, Intel Xeon).", "vibrations by B3LYP-D4 in C-PCM water, in PySCF, 5 runs (30 atoms): 549 to 685 s each on 32 vCPUs (AMD EPYC, Intel Xeon).", "def2-TZVPD single points in PySCF, in four functionals in SMD water, and in ωB97M-V also in C-PCM and a vacuum, 14 runs (3 to 30 atoms): 18 to 1,235 s each on 4 vCPUs (AMD EPYC, Intel Xeon).", "search by a learned potential (OrbMol-v2) plus a model of solvation, 3 runs (11 to 16 atoms): 84 to 562 s each on 16 vCPUs (AMD EPYC, Intel Xeon).", "relaxation of the lowest candidates by B3LYP-D4 in C-PCM water, in PySCF, 5 runs (3 to 16 atoms): 17 to 193 s each on 4 vCPUs (AMD EPYC).", "vibrations by B3LYP-D4 in C-PCM water, in PySCF, 5 runs (3 to 16 atoms): 7 to 393 s each on 4 vCPUs (AMD EPYC).", "search by a learned potential (OrbMol-v2) plus a model of solvation, 2 runs (3 to 6 atoms): 10 to 18 s each on 4 vCPUs (AMD EPYC)."]}